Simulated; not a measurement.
{"material": "amorphous Zr₀.₆Hf₀.₄O₁.₂₂N₀.₅₂ on 4H-SiC", "family": "amorphous insulators on GaN and silicon carbide", "design": {"channel": "4H-SiC", "host": "Zr", "guest": "Hf", "share": 0.4, "nitrogen": 0.3}, "what": "one cell of amorphous Zr₀.₆Hf₀.₄O₁.₂₂N₀.₅₂", "formula": "Hf15Zr23N20O46", "method": "Quenched from the melt with the learned potential PET-MAD, which also gave the vibrations, and relaxed with its cell in r²SCAN (our DFT code). The gap with vibrations is from one snapshot, so its difference from the gap at rest is noisy. A gap is at Γ. It passes over one filled level for every 20 anions, and up to as many empty ones that are spread over fewer than ten atoms. The optical permittivity is from r²SCAN in VASP.", "check_against_measurements": {"summary": "Barriers for holes were compared with 18 photoemission values from three groups, mostly of simple oxides on GaN. A change of insulator within one group's values was 0.63 eV off, against 1.03 eV for predicting no change, but among the metal oxides alone it was hardly better than predicting no change. Barriers for electrons failed the same check (1.6 eV off, no better than no change), and oxynitrides, the interface's own dipole and the other properties are unchecked.", "properties": {"barrier for holes": {"bar": "missed, with an error in a change of 0.63 eV, where 0.5 was allowed and predicting no change gives 1.03", "least_change_taken_as_resolved": "0.65 eV"}}, "failed": {"barrier for electrons": "an error in a change of 1.63 eV, against a bar of 0.50 and 1.60 for predicting no change"}}, "known_limit": "Against 12 measured cases on GaN and SiC, ten of this method's conduction edges were within about 0.8 eV, as often high as low. MgO's was about 3 eV too low, and that of an oxide of Al and Ti 1.5 eV too high. So a change in the barrier for electrons between insulators was no better than predicting none.", "caveats": ["By our own rule, a cell is partly crystallised if its cations' strongest Bragg peak is over half a perfect crystal's. Glassy ones have 0.15 to 0.4 of it, and some lie between.", "The hybrid's gaps of these glasses can miss those of real films by about 2 eV either way. Silica's is 9.9 eV against a measured 8.9 (Afanas'ev and Stesmans, 2000), and MgO's barriers on GaN are 2.3 eV for holes and 0.1 for electrons, against a measured 1.2 and 2.8 (Supardan and colleagues, 2019)."], "quench_ps": 13.8, "partly_crystallised": false, "density_g_cm3": 7.046, "optical_permittivity_zz": 5.536, "gap_ev": {"r2scan": 3.025, "hse06": 3.821, "dielectric_dependent_pbe0": 4.022, "dielectric_dependent_pbe0_with_vibrations": 3.768}, "cations": {"Hf": {"anions_around": 6.133, "median_bond_angstrom": 2.111}, "Zr": {"anions_around": 6.087, "median_bond_angstrom": 2.147}}, "largest_force_left_ev_angstrom": 0.022, "structure_from_learned_potential": {"lattice_angstrom": [[11.1, 0.0, 0.0], [0.0, 11.1, 0.0], [0.0, 0.0, 11.1]], "sites_fractional": [["O", 0.6834, 0.0707, 0.5683], ["Hf", 0.3459, 0.6535, 0.0042], ["Zr", 0.192, 0.363, 0.4945], ["Hf", 0.9508, 0.9176, 0.0119], ["O", 0.8199, 0.2335, 0.6958], ["O", 0.3549, 0.7382, 0.6905], ["O", 0.7934, 0.2827, 0.4712], ["Hf", 0.6782, 0.3339, 0.6343], ["Hf", 0.8611, 0.1939, 0.044], ["Zr", 0.1984, 0.7241, 0.5702], ["O", 0.5788, 0.1972, 0.7464], ["N", 0.2711, 0.1943, 0.5189], ["Hf", 0.0491, 0.6496, 0.8753], ["Zr", 0.8459, 0.3674, 0.3062], ["O", 0.5324, 0.6282, 0.0268], ["O", 0.4157, 0.8223, 0.9285], ["O", 0.9321, 0.3095, 0.9177], ["O", 0.8121, 0.7151, 0.58], ["Zr", 0.2806, 0.5909, 0.3156], ["O", 0.8691, 0.5644, 0.8196], ["Zr", 0.2256, 0.8679, 0.2483], ["Hf", 0.7327, 0.8978, 0.5324], ["O", 0.1451, 0.5469, 0.4916], ["O", 0.1175, 0.4634, 0.869], ["N", 0.6992, 0.4359, 0.0434], ["Zr", 0.5526, 0.4595, 0.9227], ["O", 0.4989, 0.3979, 0.1783], ["Zr", 0.6724, 0.1529, 0.4014], ["O", 0.3832, 0.5339, 0.8543], ["Zr", 0.7494, 0.0814, 0.7687], ["N", 0.5408, 0.283, 0.5215], ["O", 0.9447, 0.3726, 0.1443], ["Zr", 0.6086, 0.8186, 0.9735], ["N", 0.5148, 0.1822, 0.2945], ["O", 0.3534, 0.6399, 0.4937], ["N", 0.9297, 0.841, 0.2606], ["N", 0.7741, 0.8554, 0.0372], ["Hf", 0.5099, 0.132, 0.9069], ["O", 0.3986, 0.0301, 0.6358], ["O", 0.9752, 0.8154, 0.8512], ["N", 0.6005, 0.4675, 0.7464], ["Zr", 0.1313, 0.3621, 0.2137], ["Zr", 0.0632, 0.295, 0.7846], ["O", 0.6979, 0.1794, 0.957], ["O", 0.6127, 0.7224, 0.8141], ["N", 0.0327, 0.3676, 0.619], ["Hf", 0.9787, 0.0141, 0.2928], ["O", 0.0681, 0.6571, 0.6806], ["O", 0.6027, 0.9666, 0.8418], ["Hf", 0.2773, 0.3729, 0.9451], ["O", 0.1492, 0.0084, 0.3474], ["N", 0.7671, 0.6446, 0.2244], ["Zr", 0.9499, 0.209, 0.5329], ["N", 0.76, 0.2186, 0.218], ["O", 0.6714, 0.7682, 0.3971], ["N", 0.3832, 0.9081, 0.3776], ["O", 0.1196, 0.8784, 0.0972], ["N", 0.4579, 0.3041, 0.9529], ["N", 0.1533, 0.9016, 0.6044], ["Hf", 0.4768, 0.3539, 0.3575], ["N", 0.571, 0.8533, 0.5955], ["N", 0.6628, 0.444, 0.3447], ["O", 0.2045, 0.7366, 0.9216], ["O", 0.3028, 0.7176, 0.1712], ["O", 0.1736, 0.7433, 0.3771], ["Zr", 0.4361, 0.5602, 0.6684], ["Zr", 0.3991, 0.2262, 0.643], ["Zr", 0.6095, 0.5518, 0.1885], ["Zr", 0.7423, 0.8325, 0.221], ["N", 0.2893, 0.3991, 0.3351], ["O", 0.1161, 0.541, 0.2363], ["Hf", 0.4859, 0.9964, 0.2349], ["Zr", 0.7263, 0.624, 0.7158], ["O", 0.8448, 0.9472, 0.6776], ["Hf", 0.2574, 0.9237, 0.9688], ["O", 0.1857, 0.2784, 0.065], ["Hf", 0.7354, 0.594, 0.4303], ["O", 0.3303, 0.9746, 0.1334], ["N", 0.0355, 0.2896, 0.3734], ["O", 0.8846, 0.0524, 0.8925], ["Hf", 0.027, 0.9537, 0.7329], ["O", 0.5801, 0.6098, 0.5596], ["O", 0.5594, 0.8439, 0.158], ["Zr", 0.9627, 0.653, 0.2318], ["N", 0.9697, 0.6247, 0.0433], ["O", 0.367, 0.0335, 0.8648], ["O", 0.0335, 0.1316, 0.6817], ["O", 0.3437, 0.4151, 0.6147], ["O", 0.2903, 0.4996, 0.0748], ["O", 0.4758, 0.6178, 0.3052], ["Zr", 0.8737, 0.4751, 0.9924], ["O", 0.2435, 0.2677, 0.7897], ["O", 0.5356, 0.0814, 0.0788], ["O", 0.6632, 0.98, 0.3338], ["Zr", 0.4929, 0.7616, 0.451], ["Zr", 0.6003, 0.2543, 0.1266], ["Hf", 0.4586, 0.8887, 0.7374], ["N", 0.9623, 0.0715, 0.1236], ["N", 0.9106, 0.5432, 0.3904], ["O", 0.1184, 0.9945, 0.8839], ["Zr", 0.2678, 0.0113, 0.502], ["O", 0.8825, 0.0583, 0.4379], ["O", 0.7861, 0.4846, 0.5918], ["Zr", 0.9739, 0.5373, 0.5696]]}, "structure_after_r2scan": {"lattice_angstrom": [[11.056, -0.152, 0.032], [-0.152, 11.175, -0.012], [0.032, -0.012, 11.049]], "sites_fractional": [["O", 0.6864, 0.0711, 0.5745], ["Hf", 0.3451, 0.6514, 0.0062], ["Zr", 0.1922, 0.36, 0.4936], ["Hf", 0.952, 0.9208, 0.0111], ["O", 0.825, 0.2355, 0.6993], ["O", 0.3555, 0.7407, 0.6902], ["O", 0.7923, 0.2807, 0.4719], ["Hf", 0.6818, 0.3324, 0.637], ["Hf", 0.8615, 0.1937, 0.0483], ["Zr", 0.1993, 0.7266, 0.5701], ["O", 0.5822, 0.1994, 0.7481], ["N", 0.2777, 0.1977, 0.5138], ["Hf", 0.0473, 0.6505, 0.875], ["Zr", 0.8439, 0.3656, 0.3081], ["O", 0.5305, 0.6279, 0.0303], ["O", 0.4171, 0.8214, 0.9278], ["O", 0.9297, 0.3094, 0.9179], ["O", 0.8148, 0.7164, 0.5791], ["Zr", 0.2781, 0.59, 0.3192], ["O", 0.8692, 0.5612, 0.8207], ["Zr", 0.2208, 0.8642, 0.2489], ["Hf", 0.7384, 0.9003, 0.5345], ["O", 0.1487, 0.5435, 0.4893], ["O", 0.1169, 0.4635, 0.8654], ["N", 0.6958, 0.4359, 0.0452], ["Zr", 0.5527, 0.4618, 0.9207], ["O", 0.4949, 0.3952, 0.1845], ["Zr", 0.6662, 0.151, 0.4063], ["O", 0.3842, 0.5333, 0.854], ["Zr", 0.7514, 0.0829, 0.7714], ["N", 0.5454, 0.2788, 0.5231], ["O", 0.9425, 0.3691, 0.1443], ["Zr", 0.609, 0.8183, 0.9719], ["N", 0.5107, 0.1814, 0.2973], ["O", 0.3533, 0.6442, 0.4936], ["N", 0.9313, 0.8447, 0.2625], ["N", 0.7755, 0.857, 0.0369], ["Hf", 0.5094, 0.1344, 0.907], ["O", 0.4017, 0.035, 0.6312], ["O", 0.9765, 0.8138, 0.8507], ["N", 0.6006, 0.4671, 0.7436], ["Zr", 0.1327, 0.3635, 0.2096], ["Zr", 0.0593, 0.2963, 0.7829], ["O", 0.6979, 0.1794, 0.9587], ["O", 0.6206, 0.7155, 0.8194], ["N", 0.0317, 0.366, 0.6153], ["Hf", 0.9807, 0.018, 0.2939], ["O", 0.0689, 0.6552, 0.6789], ["O", 0.6023, 0.9675, 0.8412], ["Hf", 0.2765, 0.3723, 0.942], ["O", 0.151, 0.0082, 0.3462], ["N", 0.7642, 0.6498, 0.2295], ["Zr", 0.9468, 0.2054, 0.5322], ["N", 0.7568, 0.2177, 0.2193], ["O", 0.6758, 0.7726, 0.4004], ["N", 0.3804, 0.906, 0.3783], ["O", 0.1173, 0.8745, 0.0956], ["N", 0.4569, 0.305, 0.9526], ["N", 0.1572, 0.9028, 0.6054], ["Hf", 0.4721, 0.35, 0.3628], ["N", 0.5715, 0.856, 0.5962], ["N", 0.6637, 0.443, 0.3455], ["O", 0.2051, 0.734, 0.9233], ["O", 0.3001, 0.7163, 0.1725], ["O", 0.1663, 0.741, 0.3775], ["Zr", 0.4377, 0.5632, 0.6664], ["Zr", 0.4005, 0.2281, 0.6433], ["Zr", 0.6079, 0.5504, 0.1896], ["Zr", 0.7429, 0.8361, 0.2217], ["N", 0.2856, 0.3998, 0.3323], ["O", 0.1137, 0.5406, 0.2368], ["Hf", 0.4854, 0.9964, 0.234], ["Zr", 0.7303, 0.6233, 0.7152], ["O", 0.847, 0.948, 0.6809], ["Hf", 0.2581, 0.9189, 0.9687], ["O", 0.1794, 0.2774, 0.0588], ["Hf", 0.736, 0.597, 0.4293], ["O", 0.3294, 0.9694, 0.1334], ["N", 0.0355, 0.2817, 0.3722], ["O", 0.8875, 0.0548, 0.8935], ["Hf", 0.03, 0.9551, 0.733], ["O", 0.5814, 0.6124, 0.5585], ["O", 0.5607, 0.8473, 0.1569], ["Zr", 0.9637, 0.6566, 0.2315], ["N", 0.9691, 0.6215, 0.0446], ["O", 0.3674, 0.032, 0.8618], ["O", 0.0368, 0.1308, 0.6774], ["O", 0.3512, 0.4169, 0.6053], ["O", 0.2857, 0.497, 0.0747], ["O", 0.4763, 0.6177, 0.3059], ["Zr", 0.8724, 0.4717, 0.991], ["O", 0.242, 0.272, 0.7841], ["O", 0.5307, 0.0858, 0.0792], ["O", 0.6559, 0.9815, 0.335], ["Zr", 0.4956, 0.7654, 0.4505], ["Zr", 0.5973, 0.2563, 0.1296], ["Hf", 0.4558, 0.8947, 0.7346], ["N", 0.961, 0.0713, 0.1244], ["N", 0.9102, 0.5422, 0.3873], ["O", 0.1206, 0.9927, 0.8852], ["Zr", 0.2704, 0.0144, 0.4985], ["O", 0.8779, 0.0527, 0.4388], ["O", 0.7877, 0.4852, 0.5907], ["Zr", 0.9761, 0.534, 0.5656]]}, "run_times": ["r²SCAN and HSE06 on the channel's crystal in our DFT code (8 atoms): 8 s on 16 vCPUs (Intel Xeon).", "melt, quench and vibrations of the glass with PET-MAD, 6 runs (104 atoms): 1,977 to 2,547 s each on 4 vCPUs (AMD EPYC).", "r²SCAN relaxation of the glass in our DFT code, 6 runs (104 atoms): 116 to 1,051 s each on 16 vCPUs (AMD EPYC, Intel Xeon).", "levels of the glass in our DFT code, once with HSE06 and twice with dielectric-dependent PBE0, 6 runs (104 atoms): 361 to 613 s each on 16 vCPUs (AMD EPYC, Intel Xeon).", "melt and quench of the insulator on the channel with PET-MAD, 10 runs (274 atoms): 1,309 to 3,996 s each on 16 vCPUs (AMD EPYC).", "r²SCAN relaxation of the stack in our DFT code, 10 runs (370 atoms): 213 to 628 s each on 16 vCPUs (AMD EPYC, Intel Xeon)."]}